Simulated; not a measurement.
{"film": "amorphous In₂O₃", "defect": "an oxygen vacancy", "method": "Plane-wave PAW DFT in VASP 6.6.1, with the potentials In_d, Ga_d_GW, Zn, O and H, at 450 eV, in a periodic amorphous cell of about 72 metal atoms, made self-consistent at the one k-point (¼, ¼, ¼). Each run begins with a rough one in PBEsol, which in a charged cell gives a BRMIX warning, as it starts from neutral atoms. Every run is a single point at a structure that r²SCAN relaxed in our DFT code, in a cell that a learned potential had quenched. A defect's structure is a minimum from a search about one site. It needn't be the lowest there, nor its charge the stable one. The cell has one defect for about 100 O, and a uniform background cancels any charge. Its O are matched to the perfect film's by the least movement, which also names any vacant site, and a distance from the defect is from the nearest of that site and its H. r²SCAN and LAK are meta-GGAs, and HSE06 is a screened hybrid. A shift is a core electron's binding energy, as XPS sees it, less its element's mean in the perfect cell. An initial-state shift has no hole, and is that of the depth of r²SCAN's 1s level, for the metals too. A shift with the hole comes from the cost in total energy of taking an electron from one atom's O 1s, In 3d, Ga 2p or Zn 2p shell and out of the cell, while the valence electrons relax, without spin, and the atoms and the other core electrons are held. That cost less the 1s level's depth is set against its mean over eight O, or two atoms of that metal, drawn at random from the perfect cell, and the difference is added to the initial-state shift. A defect's cell is aligned with the perfect one on the levels of the half of the atoms that lie furthest from the defect. The atoms described are any hydroxyl's O, the nearest metal to any H on metal and, where electrons are trapped, the nearby metal or pair of metals whose spheres gain most s electrons in r²SCAN. Beside an H, those must also match the metals that hold the electrons in our DFT code. If that leaves no O or no metal, the most changed one is added, which is that within 4 Å whose 1s level the defect moves most, up or down. In, Ga and Zn count as bonded to O within 2.65, 2.35 and 2.5 Å, and to H within 2.45, 2.2 and 2.25, and H to O within 1.3.", "film's_making": "The film is modelled by 7 cubic, periodic and stoichiometric cells of 180 atoms, with no surface and no hydrogen of their own. A learned potential cooled each from a melt, at 30 K/ps from 1,900 to 700 K, at no pressure. Most compositions were cooled more slowly, but those like this one then tend to crystallise. 5 more of this film's cells were dropped for beginning to crystallise. r²SCAN relaxed the cells to zero pressure, though a cube keeps a shear stress of about 1 GPa, and aged them: it put a vacancy (neutral, and +2) or a proton at each O, or a hydride beside each metal atom, relaxed, undid that and relaxed again, and kept any form that was over 0.04 eV lower with no O–O or metal–metal bond. A wider search can still find lower ones. A sputtered or ALD film isn't made so, and its structure may differ.", "known_errors": "An initial-state shift can have the wrong sign beside a defect: in our first 450 or so defects, r²SCAN's hole added 0.4 to 1.0 eV at a hydroxyl, and took 0.3 to 1.0 eV from a metal with trapped electrons, 0.2 ± 0.1 from a hydride's metal and 0.1 ± 0.2 from an O beside a vacancy. Beside a charged defect that was alone, with no free carriers, the shifts would be roughly 0.2 eV higher for each positive charge and lower for each negative one, which can be 100% of them, and that isn't added. The few drawn atoms leave the zero of the shifts with a hole unsure by about 0.04 eV, or 8% of a shift of 0.5 eV. In five defects' cells, a cutoff of 600 eV or four k-points moved r²SCAN's shifts by at most 0.01 eV, or 2% of their mean size. Between gases, such shifts were within about 5% of those of PySCF with all electrons, though each metal had only two or three gases. No larger cell was tried, and no second code has repeated a film.", "lab_check": "Against hydroxyls' measured O 1s shifts in eight crystalline hydroxides and oxyhydroxides, r²SCAN's were 14% (0.16 eV) off on average, mostly too small, which passes our bar of 25%. LAK's and HSE06's were 12% off. In amorphous InGaZnO₄, ZnGa₂O₄ and ZnAl₂O₄, seven separations of O 1s from a metal's line, less the same in that metal's own oxide, were 92% (0.23 eV) off in r²SCAN, which misses that bar, though the sources themselves scatter by 0.1 to 0.3 eV. The shifts of metal–metal bonds in GaSe and InSe had the right sign and were 33% too small, but are too few for a test. No shift at a vacancy or a hydride was checked.", "series": "XPS shifts: oxygen vacancies in amorphous In₂O₃", "cell": {"name": "cell 3, site 100", "atoms_with_no_defect": "In72 O108", "side_Å": 13.46, "film's_density_g/cm³": 6.77}, "charge": "0", "metals_about_the_vacant_site_in_the_perfect_film": "In3", "atoms_within_4_Å_of_the_defect_or_described_below,_by_their_numbers_in_this_cell,_xyz_in_Å": "the vacant site: 0.00 0.00 0.00; In 51: -0.96 1.38 0.12; In 54: -0.10 -1.17 1.68; In 62: 2.15 1.32 -0.81; O 81: 0.58 2.65 -0.84; O 109: 1.83 -2.14 1.02; O 122: -0.47 2.28 1.96; O 97: -2.08 -1.91 1.24; O 144: -2.19 1.35 -1.70; O 89: 2.68 1.02 1.17; O 106: -3.06 1.12 0.79; O 175: 1.91 -1.75 -2.19; O 101: -1.16 -0.69 -3.41; O 166: -0.23 -0.51 3.65; O 178: -0.13 -3.44 -1.61; In 40: -1.89 -3.28 -0.61; In 50: 3.44 -0.86 1.49; In 10: 1.87 -3.31 -0.85", "about_this_form": ["In r²SCAN this form's highest filled level lies over the conduction edge or within 0.3 eV of it, so in a larger cell the band may take its electrons."], "atoms": [{"line": "O 1s of atom 81", "is": "the most changed O within 4 Å", "neighbours_(and_how_many_O_each_metal_has)": "In at 2.06 Å (4 O), In at 2.21 Å (4 O), In at 2.24 Å (5 O)", "from_the_defect_Å": 2.84, "in_the_perfect_film": "In at 2.12 Å (4 O), In at 2.14 Å (5 O), In at 2.17 Å (6 O)", "moved_from_there_Å": 0.16, "initial-state_shift_in_r²SCAN_eV": 0.2, "of_which_the_change_from_the_perfect_film_eV": 0.41, "shift_with_the_hole_eV": {"r²SCAN": -0.17, "LAK": -0.19, "HSE06": -0.19}}, {"line": "In 3d of atom 51", "is": "a metal with a share of the trapped electrons", "neighbours": "O at 2.11, 2.20, 2.21 and 2.22 Å; nearest metal In at 3.11 Å", "from_the_defect_Å": 1.69, "in_the_perfect_film": "O at 2.11, 2.17, 2.17, 2.18, 2.20 and 2.37 Å; nearest metal In at 3.15 Å", "moved_from_there_Å": 0.5, "s_electrons_gained_in_r²SCAN": 0.1, "initial-state_shift_in_r²SCAN_eV": 0.37, "of_which_the_change_from_the_perfect_film_eV": 0.66, "shift_with_the_hole_eV": {"r²SCAN": -0.25, "LAK": -0.31, "HSE06": -0.31}}, {"line": "In 3d of atom 54", "is": "a metal with a share of the trapped electrons", "neighbours": "O at 2.09, 2.16, 2.24 and 2.26 Å; nearest metal In at 3.11 Å", "from_the_defect_Å": 2.04, "in_the_perfect_film": "O at 2.06, 2.09, 2.14, 2.22 and 2.22 Å; nearest metal In at 3.36 Å", "moved_from_there_Å": 0.12, "s_electrons_gained_in_r²SCAN": 0.09, "initial-state_shift_in_r²SCAN_eV": 0.4, "of_which_the_change_from_the_perfect_film_eV": 0.3, "shift_with_the_hole_eV": {"r²SCAN": -0.29, "LAK": -0.35, "HSE06": -0.36}}], "other_atoms_within_4_Å": {"columns": "the atom (and its neighbours), its distance from the defect in Å, its initial-state shift in r²SCAN, and the change in that from the perfect film, in eV", "rows": ["In 62 (4 O) 2.65 0.56 0.43", "O 109 (In4) 2.99 0.70 0.04", "O 122 (In3) 3.05 -0.37 0.03", "O 97 (In4) 3.08 0.20 -0.06", "O 144 (In4) 3.09 0.01 0.09", "O 89 (In3) 3.10 0.39 0.40", "O 106 (In4) 3.35 0.40 0.00", "O 175 (In3) 3.39 -0.21 -0.15", "O 101 (In4) 3.67 -0.15 -0.02", "O 166 (In3) 3.70 -0.37 -0.09", "O 178 (In3) 3.79 -0.07 -0.06", "In 40 (5 O) 3.83 0.03 -0.07", "In 50 (4 O) 3.84 0.43 0.10", "In 10 (6 O) 3.89 -0.12 -0.09"]}, "initial-state_shifts_in_r²SCAN_of_the_cell's_107_O": {"mean_change_from_the_perfect_film_of_the_11_within_4_Å_eV": 0.06, "greatest_eV": {"here": 0.87, "at_the_same_sites_in_the_perfect_film": 0.77}, "number_over_+0.8_eV": {"here": 2, "at_the_same_sites_in_the_perfect_film": 0}}, "mean_seconds_for_one_hole_on_16_vCPUs,_with_the_last_two_starting_from_r²SCAN's_orbitals": {"the start in PBEsol": 289, "r²SCAN": 427, "LAK": 576, "HSE06": 2422}, "run_times": ["r²SCAN ground state, with core levels and field gradients, in VASP, 2 runs (179 to 180 atoms): 461 to 478 s each on 16 vCPUs (Intel Xeon).", "single points with a core hole in r²SCAN, then LAK, then HSE06, in VASP, 3 runs (179 atoms): 2,822 to 4,327 s each on 16 vCPUs (AMD EPYC).", "LAK ground state, with core levels and field gradients, in VASP (179 atoms): 811 s on 16 vCPUs (Intel Xeon).", "HSE06 ground state, with core levels and field gradients, in VASP (179 atoms): 2,784 s on 16 vCPUs (Intel Xeon)."]}